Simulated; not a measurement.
{"formula": "Fe(SO4)F", "space_group": "C2/c", "property": "surface energy and band edges", "of": {"face": "(1 1 -1)", "termination": "O, with S at 1.46 Å, O at 1.76 Å and 2 O at 2.02 Å beneath it as cut"}, "method": {"name": "r²SCAN+U (U = 2.5 eV on Fe) on a slab, with HSE06 for the band edges that are marked so", "program": "dft", "known_error": "Magnets with a gap are untested, and on ten faces of other crystals ionisation energies were on average 0.8 eV too low in r²SCAN and 0.4 eV off in HSE06, and up to 1.7 and 1.1 too low. No slab in those tests had a U."}, "notes": ["The slab was started in the crystal's magnetic order, and no other was tried at the face.", "The band edges are the crystal's own, and leave out the face's states in the gap.", "The moments are sizes, for each element's outermost atoms, however deep those lie. Each is within a sphere whose radius is about 0.4 of its atom's shortest bond, so a change in that bond at the face changes the value by that alone.", "The cut isn't flat, but goes round some atoms.", "The cut breaks 5.7 Fe–O (2.00 Å) bonds per nm², for the two new faces together.", "With a U, the d or f electrons at a face may have several states, and no other was sought.", "The slab is bare and stoichiometric. A learned potential (PET-OMat) chose its cut and starting positions, from which r²SCAN+U relaxed it, with its middle held. A reconstruction may have been missed.", "The remaining notes are on the crystal's structure and ground state.", "In our tests on oxides, the gap in r²SCAN with a U missed measured ones by 0.5 eV on average, and was about as often too wide as too narrow.", "r²SCAN+U can choose the wrong magnetic order, or give one to a crystal that really has none."], "values": {"surface_energy_J_per_m2": 0.48, "ionisation_energy_eV": 10.23, "electron_affinity_eV": 7.5, "ionisation_energy_hse06_eV": 11.22, "electron_affinity_hse06_eV": 7.35, "gap_at_face_eV": 1.87, "filled_surface_states_above_valence_top_eV": 0.86, "tensile_surface_stress_averaged_over_directions_N_per_m": 0.7, "outer_atoms_move_out_from_slab_middle_A": {"O": 0.02}, "moment_within_spheres_of_topmost_atoms_μB": {"Fe": 3.98}, "their_moment_within_spheres_in_the_crystal_μB": {"Fe": 4.04}}, "structure": {"cell": {"a": 7.344, "b": 7.092, "c": 7.334, "beta": 119.64}, "sites": [["Fe", "4c", 0.25, 0.25, 0], ["S", "4e", 0, 0.1351, 0.25], ["O", "8f", 0.0975, 0.259, 0.1618], ["O", "8f", 0.1616, 0.0173, 0.4186], ["F", "4e", 0, 0.6665, 0.25]], "relaxed_in": "r²SCAN+U (U = 2.5 eV on Fe)", "starting_structure": "a calculated one from the Materials Project", "slab": {"atoms": 140, "thickness_A": 23.6, "surface_cell": {"a": 7.38, "b": 10.21, "gamma": 68.8}}}, "ground_state": {"method": "r²SCAN+U", "program": "dft", "energy_above_hull_meV_per_atom": 0, "magnetic_order": "antiferromagnetic"}, "run_times": {"this_property": ["The learned potential PET-OMat, first guess at the structure, which DFT may not use (28 atoms): 14 s on 4 vCPUs (AMD EPYC).", "The learned potential PET-OMat, screening and relaxations of candidate slabs, 5 runs: from 2.6 min (at most 96 atoms, 1 face) to 13 min (at most 200 atoms, 5 faces) on 16 vCPUs (AMD EPYC), summing to 36 min.", "r²SCAN+U relaxation in a fixed cell, 6 runs (spin-polarised, cell with vacuum): from 58 s (56 atoms, 9 k-points, 5 steps) to 3.2 min (140 atoms, 6 k-points, 6 steps) on 16 vCPUs (AMD EPYC), summing to 12 min.", "r²SCAN+U single point, 14 runs (spin-polarised): from 9 s (28 atoms, 36 k-points) to 5.0 min (140 atoms, 6 k-points, cell with vacuum) on 16 vCPUs (AMD EPYC), summing to 13 min.", "r²SCAN+U single point with band energies, 4 runs (spin-polarised): from 11 s (28 atoms, 3×3×3 k-mesh, bands at 1 k-point) to 4.0 min (140 atoms, 6 k-points, bands at 17 k-points, cell with vacuum) on 16 vCPUs (AMD EPYC), summing to 8.5 min.", "HSE06 single point with band energies (28 atoms, 3×3×3 k-mesh, bands at 5 k-points, spin-polarised): 66 s on 16 vCPUs (AMD EPYC).", "HSE06 single point, 3 runs (4 k-points, spin-polarised, cell with vacuum): from 1.9 min (56 atoms) to 4.4 min (84 atoms) on 16 vCPUs (AMD EPYC), summing to 8.5 min.", "Together these used 21 vCPU-hours.", "These runs were for 4 cuts of its faces together."]}}